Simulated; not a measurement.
{"material": "Zr₂Si on AlSb(001)", "family": "metallic compounds on III–V and II–VI semiconductors", "design": {"semiconductor": "AlSb", "face": "(001)", "contact": "Zr2Si"}, "name": "Zr₂Si on AlSb(001)", "semiconductor": "AlSb", "semiconductor_face": "(001)", "contact": "Zr2Si", "contact_structure": "relaxed from COD 2310931", "contact_space_group": "I4/mcm", "spin": "none, so any magnetic order is left out", "terminating_element": null, "segregated_element": null, "method": "Periodic cells of alternating semiconductor and contact, each with two interfaces and its own orientation of the contact, which takes the strain. The learned potential PET-MAD chose each cell's endings and arrangement. Our DFT code then relaxed all but the semiconductor's middle in r²SCAN (PAW, 480 eV). A barrier joins r²SCAN's Fermi level to the bulk's HSE06 band edges through the electrostatic potential in that middle, with spin–orbit coupling in the valence edge. It and the interface energy are means of the cell's two interfaces. The interface energy is against the bulk semiconductor and the strained contact, whose strain energy is the learned potential's, at the chemical potentials given, which are in the middle of any range that is left free, and against the pure element for any added atoms. That with no reservoir has each cell at the potentials that favour it least, of those that the two crystals allow. A relaxation has settled once its forces are under 0.12 eV/Å and the next step promises under 0.03 eV, or once they are under 0.35 eV/Å and two steps have gained under 0.03 eV.", "check_against_measurements": {"summary": "This method failed its comparison with measurements on such contacts. Against 47 published barriers of cleanly laid contacts on III–V crystals, nearly all pure metals and two on an antimony-covered face, it was 0.30 eV off (root mean square), and 0.19 eV too low on average. The difference between two contacts on one crystal was 0.22 eV off, which is worse than the 0.17 eV of predicting none, though the difference between two semiconductors under one metal did beat that. These compounds, the ordered alloys and interface energies are unchecked. So these values are this method's, and aren't known to be a real contact's.", "properties": {}}, "notes": ["every interface is clean and at 0 K; the search lets the outer 3 to 4 Å of each crystal mix, which for a reactive metal can take up most or all of the contact, as that may be only 11 Å thick", "the search is short and can miss the lowest arrangement, and the barriers have no image lowering or band bending", "the k-mesh is shifted to leave out the zone's centre, so states at a band's very edge aren't sampled; a negative barrier means that the Fermi level lies in the band, and its size is rough", "VASP supplied the band edges' small steps from the k-mesh to the true extrema, and the spin–orbit shift"], "caution": "Some of these results are doubtful; see the notes after them.", "electron_barrier_eV": 0.93, "hole_barrier_eV": 0.64, "hse06_band_gap_eV": 1.57, "interface_energy_J_per_m2": 0.64, "interface_energy_with_no_reservoir_J_per_m2": 1.06, "values_are": "means over the cells", "cells_without_a_result": 0, "barrier_standard_error_eV": 0.09, "barrier_standard_error_is": "from the difference between a cell's two interfaces", "chemical_potentials_against_the_elements_eV": {"Al": -0.27, "Sb": -0.27, "Zr": -0.63, "Si": -1.25}, "cells": [{"contact_face": "(101)", "contact_strains_percent": [3.0, -1.1], "area_angstrom2": 114.6, "formula": "Al47Sb48Si28Zr62", "electron_barrier_eV": 0.82, "hole_barrier_eV": 0.76, "interface_energy_J_per_m2": 0.75, "rough_electron_barriers_at_the_semiconductors_upper_and_lower_faces_from_the_field_in_its_middle_eV": [0.96, 0.67], "k_mesh": [4, 2, 1], "largest_force_eV_per_angstrom": 0.115, "relaxation_settled": true, "thickest_mixed_layer_angstrom": 1.5, "contact_atoms": 90, "contact_atoms_over_3.6_angstrom_from_the_semiconductors": 54, "structure_from_the_learned_potential": {"lattice_angstrom": [[8.74, 0.0, 0.0], [0.0, 13.11, 0.0], [-0.838, 1.215, 39.224]], "species": ["Zr", "Zr", "Zr", "Zr", "Si", "Si", "Si", "Si", "Zr", "Zr", "Zr", "Zr", "Zr", "Zr", "Zr", "Si", "Si", "Si", "Zr", "Si", "Zr", "Zr", "Zr", "Zr", "Al", "Al", "Al", "Al", "Al", "Zr", "Sb", "Sb", "Sb", "Sb", "Sb", "Sb", "Al", "Al", "Al", "Al", "Al", "Al", "Sb", "Sb", "Sb", "Sb", "Sb", "Sb", "Al", "Al", "Al", "Al", "Al", "Al", "Sb", "Sb", "Sb", "Sb", "Sb", "Sb", "Al", "Al", "Al", "Al", "Al", "Al", "Sb", "Sb", "Sb", "Sb", "Sb", "Sb", "Al", "Al", "Al", "Al", "Al", "Al", "Sb", "Sb", "Sb", "Sb", "Sb", "Sb", "Al", "Al", "Al", "Al", "Al", "Al", "Sb", "Sb", "Sb", "Sb", "Sb", "Sb", "Al", "Al", "Al", "Al", "Al", "Al", "Sb", "Sb", "Sb", "Sb", "Sb", "Sb", "Al", "Al", "Al", "Al", "Al", "Al", "Sb", "Sb", "Sb", "Zr", "Sb", "Zr", "Zr", "Zr", "Zr", "Sb", "Sb", "Zr", "Zr", "Zr", "Zr", "Si", "Si", "Si", "Si", "Zr", "Zr", "Zr", "Zr", "Zr", "Zr", "Zr", "Zr", "Si", "Si", "Si", "Si", "Zr", "Zr", "Zr", "Zr", "Zr", "Zr", "Zr", "Zr", "Si", "Si", "Si", "Si", "Zr", "Zr", "Zr", "Zr", "Zr", "Zr", "Zr", "Zr", "Si", "Si", "Si", "Si", "Zr", "Zr", "Zr", "Zr", "Zr", "Zr", "Zr", "Zr", "Si", "Si", "Si", "Si", "Zr", "Zr", "Zr", "Zr"], "cartesian_positions_angstrom": [[5.299, 1.526, -15.381], [0.916, 4.828, -15.327], [0.942, 11.336, -15.306], [5.296, 8.074, -15.275], [6.999, 12.358, -14.96], [2.622, 2.549, -14.949], [7.001, 5.834, -14.853], [2.628, 9.077, -14.811], [4.308, 4.85, -14.607], [4.321, 11.355, -14.597], [8.681, 1.548, -14.602], [8.72, 8.086, -14.579], [6.926, 10.138, -13.15], [2.592, 0.389, -13.088], [6.934, 3.633, -13.06], [8.675, 12.378, -13.0], [4.346, 2.503, -12.986], [4.273, 9.044, -12.9], [2.556, 6.895, -12.828], [8.67, 5.793, -12.881], [6.08, 0.351, -12.604], [1.701, 3.598, -12.58], [6.08, 6.873, -12.386], [1.716, 10.31, -12.387], [4.282, 4.756, -11.836], [8.668, 8.106, -11.79], [4.409, 11.343, -11.768], [8.659, 1.513, -11.766], [7.755, 11.415, -10.784], [4.26, 2.142, -10.33], [2.301, 12.756, -10.24], [6.543, 4.572, -10.202], [6.452, 8.929, -10.176], [2.107, 8.492, -10.134], [2.178, 4.523, -9.933], [6.706, 0.59, -9.774], [8.684, 8.667, -8.56], [4.274, 8.733, -8.57], [4.428, 4.49, -8.499], [4.381, 13.007, -8.486], [0.216, 12.998, -8.51], [8.65, 4.362, -8.459], [4.343, 2.203, -6.992], [4.387, 6.613, -6.94], [4.368, 10.87, -6.952], [0.037, 2.135, -6.976], [-0.031, 6.546, -6.94], [0.007, 10.842, -6.964], [6.555, 10.925, -5.408], [6.555, 2.185, -5.408], [6.555, 6.555, -5.408], [2.185, 10.925, -5.408], [2.185, 2.185, -5.408], [2.185, 6.555, -5.408], [6.555, 0.0, -3.863], [6.555, 4.37, -3.863], [6.555, 8.74, -3.863], [2.185, 0.0, -3.863], [2.185, 4.37, -3.863], [2.185, 8.74, -3.863], [0.0, 8.74, -2.318], [0.0, 13.11, -2.318], [0.0, 4.37, -2.318], [4.37, 8.74, -2.318], [4.37, 13.11, -2.318], [4.37, 4.37, -2.318], [0.0, 10.925, -0.772], [0.0, 2.185, -0.772], [0.0, 6.555, -0.772], [4.37, 10.925, -0.772], [4.37, 2.185, -0.772], [4.37, 6.555, -0.772], [2.185, 6.555, 0.772], [2.185, 10.925, 0.772], [2.185, 2.185, 0.772], [6.555, 6.555, 0.772], [6.555, 10.925, 0.772], [6.555, 2.185, 0.772], [2.185, 8.74, 2.318], [2.185, 0.0, 2.318], [2.185, 4.37, 2.318], [6.555, 8.74, 2.318], [6.555, 0.0, 2.318], [6.555, 4.37, 2.318], [4.37, 4.37, 3.863], [4.37, 8.74, 3.863], [4.37, 13.11, 3.863], [0.0, 4.37, 3.863], [0.0, 8.74, 3.863], [0.0, 13.11, 3.863], [4.37, 6.555, 5.408], [4.37, 10.925, 5.408], [4.37, 2.185, 5.408], [0.0, 6.555, 5.408], [0.0, 10.925, 5.408], [0.0, 2.185, 5.408], [6.561, 2.244, 6.958], [6.553, 6.612, 6.93], [6.595, 11.014, 6.939], [2.197, 2.168, 6.98], [2.177, 6.53, 6.946], [2.12, 10.902, 6.978], [7.081, 0.096, 8.47], [6.66, 8.817, 8.446], [1.915, 8.662, 8.49], [2.462, 4.37, 8.507], [1.993, 13.081, 8.563], [6.476, 4.472, 8.554], [4.563, 12.869, 9.122], [4.28, 8.702, 9.565], [0.069, 3.819, 9.604], [8.642, 8.199, 10.306], [4.578, 4.319, 10.497], [0.194, 1.329, 10.564], [4.275, 10.972, 10.944], [4.154, 1.558, 11.092], [0.047, 10.764, 11.4], [2.018, 3.392, 11.464], [4.868, 6.982, 11.456], [6.577, 12.979, 11.534], [7.566, 5.764, 11.516], [2.075, 12.691, 12.054], [6.427, 9.318, 12.173], [6.658, 2.972, 12.598], [1.748, 6.037, 12.602], [4.532, 4.83, 13.457], [0.245, 8.244, 13.507], [0.276, 1.531, 13.607], [4.685, 11.416, 13.739], [6.506, 7.003, 13.892], [2.081, 10.361, 13.934], [2.03, 3.641, 14.145], [6.43, 0.404, 14.159], [3.879, 1.573, 14.095], [3.761, 8.114, 14.129], [8.14, 11.383, 14.28], [8.218, 4.784, 14.367], [2.04, 12.612, 15.566], [6.369, 9.291, 15.554], [2.075, 6.045, 15.68], [6.4, 2.745, 15.686], [3.751, 3.763, 15.968], [8.12, 0.486, 16.028], [3.712, 10.301, 15.996], [8.119, 7.074, 15.951], [1.068, 2.726, 16.471], [5.425, 12.574, 16.482], [1.061, 9.321, 16.353], [5.441, 6.014, 16.298], [3.73, 1.524, 17.704], [8.096, 11.336, 17.709], [3.725, 8.063, 17.672], [8.085, 4.819, 17.695], [5.453, 3.774, 18.085], [1.089, 0.456, 18.09], [5.442, 10.283, 18.078], [1.08, 7.054, 18.078], [2.791, 4.793, 18.455], [7.158, 1.509, 18.481], [2.786, 11.341, 18.456], [7.153, 8.069, 18.43], [5.421, 12.552, 19.774], [1.05, 9.294, 19.766], [5.424, 6.026, 19.763], [1.055, 2.732, 19.776], [7.136, 3.783, 20.147], [2.771, 0.48, 20.152], [7.136, 10.306, 20.154], [2.762, 7.058, 20.145], [4.479, 2.739, 20.525], [0.111, 12.56, 20.536], [4.471, 9.291, 20.533], [0.102, 6.027, 20.527], [7.126, 1.515, 21.831], [2.742, 11.331, 21.866], [7.118, 8.061, 21.86], [2.75, 4.799, 21.834], [0.086, 3.77, 22.209], [4.457, 0.465, 22.197], [0.077, 10.303, 22.212], [4.449, 7.049, 22.214], [6.179, 4.815, 22.608], [1.808, 1.511, 22.598], [6.182, 11.327, 22.61], [1.802, 8.086, 22.621]]}, "structure_relaxed_in_r2scan": {"lattice_angstrom": [[8.74, 0.0, 0.0], [0.0, 13.11, 0.0], [-0.802, 1.201, 39.216]], "species": ["Zr", "Zr", "Zr", "Zr", "Si", "Si", "Si", "Si", "Zr", "Zr", "Zr", "Zr", "Zr", "Zr", "Zr", "Si", "Si", "Si", "Zr", "Si", "Zr", "Zr", "Zr", "Zr", "Al", "Al", "Al", "Al", "Al", "Zr", "Sb", "Sb", "Sb", "Sb", "Sb", "Sb", "Al", "Al", "Al", "Al", "Al", "Al", "Sb", "Sb", "Sb", "Sb", "Sb", "Sb", "Al", "Al", "Al", "Al", "Al", "Al", "Sb", "Sb", "Sb", "Sb", "Sb", "Sb", "Al", "Al", "Al", "Al", "Al", "Al", "Sb", "Sb", "Sb", "Sb", "Sb", "Sb", "Al", "Al", "Al", "Al", "Al", "Al", "Sb", "Sb", "Sb", "Sb", "Sb", "Sb", "Al", "Al", "Al", "Al", "Al", "Al", "Sb", "Sb", "Sb", "Sb", "Sb", "Sb", "Al", "Al", "Al", "Al", "Al", "Al", "Sb", "Sb", "Sb", "Sb", "Sb", "Sb", "Al", "Al", "Al", "Al", "Al", "Al", "Sb", "Sb", "Sb", "Zr", "Sb", "Zr", "Zr", "Zr", "Zr", "Sb", "Sb", "Zr", "Zr", "Zr", "Zr", "Si", "Si", "Si", "Si", "Zr", "Zr", "Zr", "Zr", "Zr", "Zr", "Zr", "Zr", "Si", "Si", "Si", "Si", "Zr", "Zr", "Zr", "Zr", "Zr", "Zr", "Zr", "Zr", "Si", "Si", "Si", "Si", "Zr", "Zr", "Zr", "Zr", "Zr", "Zr", "Zr", "Zr", "Si", "Si", "Si", "Si", "Zr", "Zr", "Zr", "Zr", "Zr", "Zr", "Zr", "Zr", "Si", "Si", "Si", "Si", "Zr", "Zr", "Zr", "Zr"], "cartesian_positions_angstrom": [[5.298, 1.52, -15.384], [0.891, 4.815, -15.345], [0.945, 11.325, -15.311], [5.284, 8.071, -15.291], [7.008, 12.37, -14.959], [2.629, 2.555, -14.964], [6.996, 5.847, -14.855], [2.646, 9.094, -14.798], [4.322, 4.837, -14.616], [4.321, 11.352, -14.62], [8.676, 1.56, -14.624], [8.726, 8.076, -14.603], [6.961, 10.137, -13.222], [2.622, 0.386, -13.139], [6.93, 3.625, -13.086], [8.686, 12.376, -13.041], [4.359, 2.503, -12.995], [4.294, 9.045, -12.89], [2.548, 6.913, -12.863], [8.665, 5.779, -12.895], [6.096, 0.383, -12.613], [1.724, 3.606, -12.621], [6.074, 6.859, -12.387], [1.72, 10.286, -12.376], [4.257, 4.798, -11.866], [8.669, 8.082, -11.848], [4.441, 11.389, -11.8], [8.728, 1.517, -11.779], [7.627, 11.434, -10.87], [4.201, 2.028, -10.381], [2.215, 12.659, -10.291], [6.457, 4.532, -10.195], [6.468, 8.909, -10.186], [2.065, 8.412, -10.127], [2.192, 4.4, -9.93], [6.774, 0.683, -9.805], [8.669, 8.695, -8.546], [4.259, 8.714, -8.61], [4.402, 4.448, -8.433], [4.302, 12.996, -8.484], [0.203, 13.055, -8.464], [8.626, 4.384, -8.491], [4.35, 2.174, -6.967], [4.379, 6.621, -6.942], [4.37, 10.851, -6.966], [0.043, 2.178, -6.95], [-0.034, 6.551, -6.941], [0.01, 10.873, -6.952], [6.555, 10.925, -5.408], [6.555, 2.185, -5.408], [6.555, 6.555, -5.408], [2.185, 10.925, -5.408], [2.185, 2.185, -5.408], [2.185, 6.555, -5.408], [6.555, 0.0, -3.863], [6.555, 4.37, -3.863], [6.555, 8.74, -3.863], [2.185, 0.0, -3.863], [2.185, 4.37, -3.863], [2.185, 8.74, -3.863], [0.0, 8.74, -2.318], [0.0, 13.11, -2.318], [0.0, 4.37, -2.318], [4.37, 8.74, -2.318], [4.37, 13.11, -2.318], [4.37, 4.37, -2.318], [0.0, 10.925, -0.772], [0.0, 2.185, -0.772], [0.0, 6.555, -0.772], [4.37, 10.925, -0.772], [4.37, 2.185, -0.772], [4.37, 6.555, -0.772], [2.185, 6.555, 0.772], [2.185, 10.925, 0.772], [2.185, 2.185, 0.772], [6.555, 6.555, 0.772], [6.555, 10.925, 0.772], [6.555, 2.185, 0.772], [2.185, 8.74, 2.318], [2.185, 0.0, 2.318], [2.185, 4.37, 2.318], [6.555, 8.74, 2.318], [6.555, 0.0, 2.318], [6.555, 4.37, 2.318], [4.37, 4.37, 3.863], [4.37, 8.74, 3.863], [4.37, 13.11, 3.863], [0.0, 4.37, 3.863], [0.0, 8.74, 3.863], [0.0, 13.11, 3.863], [4.37, 6.555, 5.408], [4.37, 10.925, 5.408], [4.37, 2.185, 5.408], [0.0, 6.555, 5.408], [0.0, 10.925, 5.408], [0.0, 2.185, 5.408], [6.563, 2.219, 6.969], [6.556, 6.611, 6.937], [6.587, 11.006, 6.946], [2.206, 2.167, 6.98], [2.179, 6.519, 6.949], [2.129, 10.927, 6.986], [7.101, 0.076, 8.476], [6.654, 8.804, 8.455], [1.92, 8.665, 8.468], [2.435, 4.357, 8.495], [2.019, 13.106, 8.576], [6.469, 4.451, 8.536], [4.586, 12.892, 9.177], [4.278, 8.717, 9.597], [0.049, 3.907, 9.675], [8.668, 8.206, 10.315], [4.54, 4.34, 10.45], [0.155, 1.387, 10.592], [4.273, 10.979, 10.976], [4.164, 1.573, 11.186], [0.05, 10.734, 11.445], [2.016, 3.403, 11.508], [4.873, 6.984, 11.484], [6.596, 12.997, 11.564], [7.588, 5.806, 11.584], [2.036, 12.707, 12.094], [6.415, 9.33, 12.196], [6.71, 2.999, 12.599], [1.761, 6.05, 12.661], [4.56, 4.822, 13.45], [0.229, 8.249, 13.562], [0.282, 1.504, 13.646], [4.704, 11.442, 13.758], [6.492, 7.019, 13.931], [2.076, 10.357, 13.938], [1.999, 3.638, 14.163], [6.419, 0.415, 14.164], [3.822, 1.549, 14.174], [3.741, 8.091, 14.168], [8.116, 11.393, 14.294], [8.218, 4.811, 14.379], [2.031, 12.599, 15.562], [6.383, 9.297, 15.574], [2.053, 6.044, 15.707], [6.395, 2.752, 15.668], [3.73, 3.769, 15.968], [8.102, 0.489, 16.055], [3.698, 10.293, 16.005], [8.09, 7.07, 15.974], [1.076, 2.72, 16.489], [5.426, 12.557, 16.492], [1.053, 9.315, 16.364], [5.424, 6.008, 16.318], [3.745, 1.534, 17.697], [8.101, 11.337, 17.707], [3.732, 8.061, 17.671], [8.103, 4.82, 17.688], [5.468, 3.775, 18.089], [1.091, 0.453, 18.101], [5.44, 10.282, 18.092], [1.085, 7.062, 18.095], [2.795, 4.794, 18.465], [7.158, 1.515, 18.482], [2.78, 11.333, 18.467], [7.147, 8.064, 18.449], [5.439, 12.558, 19.757], [1.07, 9.3, 19.766], [5.44, 6.033, 19.756], [1.079, 2.737, 19.77], [7.143, 3.791, 20.148], [2.78, 0.483, 20.143], [7.14, 10.313, 20.152], [2.767, 7.065, 20.15], [4.482, 2.739, 20.519], [0.108, 12.56, 20.539], [4.468, 9.294, 20.54], [0.109, 6.025, 20.527], [7.138, 1.507, 21.809], [2.752, 11.326, 21.833], [7.133, 8.057, 21.84], [2.772, 4.795, 21.815], [0.103, 3.764, 22.192], [4.472, 0.462, 22.176], [0.082, 10.301, 22.186], [4.461, 7.047, 22.198], [6.192, 4.821, 22.61], [1.824, 1.508, 22.594], [6.19, 11.331, 22.614], [1.81, 8.088, 22.633]]}}, {"contact_face": "(001)", "contact_strains_percent": [4.2, 4.2], "area_angstrom2": 95.5, "formula": "Al40Sb46Si20Zr49", "electron_barrier_eV": 0.94, "hole_barrier_eV": 0.64, "interface_energy_J_per_m2": 0.52, "rough_electron_barriers_at_the_semiconductors_upper_and_lower_faces_from_the_field_in_its_middle_eV": [0.74, 1.13], "k_mesh": [4, 4, 1], "largest_force_eV_per_angstrom": 0.087, "relaxation_settled": true, "thickest_mixed_layer_angstrom": 0.4, "contact_atoms": 69, "contact_atoms_over_3.6_angstrom_from_the_semiconductors": 49, "structure_from_the_learned_potential": {"lattice_angstrom": [[4.37, 8.74, 0.0], [-8.74, 4.37, 0.0], [-2.193, 0.004, 41.448]], "species": ["Zr", "Zr", "Zr", "Zr", "Zr", "Zr", "Zr", "Zr", "Si", "Si", "Si", "Si", "Zr", "Zr", "Zr", "Zr", "Zr", "Zr", "Zr", "Zr", "Sb", "Sb", "Zr", "Sb", "Sb", "Sb", "Al", "Al", "Al", "Al", "Al", "Sb", "Sb", "Sb", "Sb", "Sb", "Al", "Al", "Al", "Al", "Al", "Sb", "Sb", "Sb", "Sb", "Sb", "Al", "Al", "Al", "Al", "Al", "Sb", "Sb", "Sb", "Sb", "Sb", "Al", "Al", "Al", "Al", "Al", "Sb", "Sb", "Sb", "Sb", "Sb", "Al", "Al", "Al", "Al", "Al", "Sb", "Sb", "Sb", "Sb", "Sb", "Al", "Al", "Al", "Al", "Al", "Sb", "Sb", "Sb", "Sb", "Sb", "Al", "Al", "Al", "Al", "Al", "Sb", "Sb", "Sb", "Sb", "Sb", "Al", "Al", "Al", "Al", "Al", "Sb", "Sb", "Sb", "Sb", "Sb", "Sb", "Zr", "Zr", "Zr", "Zr", "Zr", "Zr", "Zr", "Zr", "Si", "Si", "Si", "Si", "Zr", "Zr", "Zr", "Zr", "Zr", "Zr", "Zr", "Zr", "Si", "Si", "Si", "Si", "Zr", "Zr", "Zr", "Zr", "Zr", "Zr", "Zr", "Zr", "Si", "Si", "Si", "Si", "Zr", "Zr", "Zr", "Zr", "Zr", "Zr", "Zr", "Zr", "Si", "Si", "Si", "Si"], "cartesian_positions_angstrom": [[-1.748, 4.105, -17.503], [2.454, 9.15, -17.506], [-0.282, 10.512, -17.501], [-6.962, 4.63, -17.498], [1.923, 3.939, -17.49], [-3.967, 10.622, -17.485], [-4.075, 6.951, -17.477], [-0.404, 6.842, -17.478], [0.022, 2.174, -16.248], [-4.355, 4.369, -16.199], [2.176, 6.545, -16.182], [-2.187, 8.731, -16.032], [-2.522, 2.548, -15.016], [-1.863, 11.33, -14.976], [3.992, 8.398, -14.969], [0.407, 8.467, -14.951], [-4.791, 9.02, -14.955], [-2.472, 6.134, -14.931], [0.369, 4.682, -14.931], [-6.215, 6.112, -14.904], [0.016, 2.112, -13.078], [-4.199, 10.948, -12.806], [-2.164, 8.888, -12.782], [-0.206, 6.594, -12.774], [0.085, 10.742, -12.752], [-4.368, 6.804, -12.739], [-1.952, 4.134, -12.72], [2.23, 8.792, -12.65], [-6.57, 8.585, -12.644], [-6.502, 4.106, -12.545], [-2.272, 6.642, -10.922], [-6.608, 5.041, -10.072], [2.195, 4.954, -10.017], [2.193, 8.012, -10.03], [-2.196, 4.195, -10.01], [-2.176, 9.074, -9.87], [-4.321, 13.036, -8.609], [-4.514, 4.342, -8.594], [0.029, 4.365, -8.506], [0.046, 8.659, -8.486], [-4.396, 8.779, -8.445], [-4.354, 2.169, -6.99], [-4.369, 6.526, -6.978], [-4.356, 10.956, -6.91], [-0.012, 2.133, -7.0], [-0.015, 6.514, -6.91], [2.185, 6.555, -5.408], [-2.185, 2.185, -5.408], [-2.185, 6.555, -5.408], [-2.185, 10.925, -5.408], [-6.555, 6.555, -5.408], [2.185, 8.74, -3.863], [-2.185, 4.37, -3.863], [-2.185, 8.74, -3.863], [-6.555, 4.37, -3.863], [2.185, 4.37, -3.863], [-4.37, 8.74, -2.318], [0.0, 0.0, -2.318], [0.0, 4.37, -2.318], [0.0, 8.74, -2.318], [-4.37, 4.37, -2.318], [-4.37, 10.925, -0.772], [0.0, 2.185, -0.772], [0.0, 6.555, -0.772], [-4.37, 2.185, -0.772], [-4.37, 6.555, -0.772], [-2.185, 6.555, 0.772], [-2.185, 10.925, 0.772], [-6.555, 6.555, 0.772], [2.185, 6.555, 0.772], [-2.185, 2.185, 0.772], [-2.185, 8.74, 2.318], [-6.555, 4.37, 2.318], [2.185, 4.37, 2.318], [2.185, 8.74, 2.318], [-2.185, 4.37, 2.318], [0.0, 4.37, 3.863], [0.0, 8.74, 3.863], [-4.37, 4.37, 3.863], [-4.37, 8.74, 3.863], [-4.37, 13.11, 3.863], [0.0, 6.555, 5.408], [-4.37, 2.185, 5.408], [-4.37, 6.555, 5.408], [-4.37, 10.925, 5.408], [0.0, 2.185, 5.408], [-6.558, 6.616, 6.929], [2.192, 6.616, 6.949], [-2.186, 2.184, 6.942], [-2.194, 6.493, 6.951], [-2.184, 10.862, 6.929], [-6.552, 4.368, 8.358], [-6.535, 8.812, 8.498], [-2.201, 8.668, 8.5], [2.148, 8.786, 8.553], [-2.145, 4.321, 8.554], [0.062, 0.062, 9.927], [-4.429, 4.302, 9.931], [-4.37, 8.739, 10.051], [-0.049, 8.608, 10.086], [0.054, 4.498, 10.086], [0.825, 2.235, 11.416], [-0.826, 10.868, 11.418], [-4.377, 6.427, 11.487], [-4.362, 11.048, 11.489], [0.005, 6.553, 11.886], [-2.177, 2.188, 12.026], [-0.354, 0.28, 13.573], [-4.006, 4.088, 13.573], [0.337, 9.082, 13.602], [-0.335, 4.024, 13.606], [-2.533, 6.92, 13.687], [2.539, 6.188, 13.692], [-6.238, 6.924, 13.753], [-2.499, 10.558, 13.757], [-6.551, 4.37, 14.856], [-2.181, 2.183, 14.856], [-4.368, 8.74, 14.902], [0.003, 6.555, 14.959], [1.914, 8.34, 16.138], [-1.912, 4.768, 16.138], [-4.744, 2.475, 16.155], [0.382, 1.89, 16.158], [1.764, 4.644, 16.183], [-1.758, 8.463, 16.185], [-4.638, 6.143, 16.192], [-4.101, 11.336, 16.191], [-6.553, 4.366, 17.459], [0.002, 6.552, 17.475], [-2.182, 2.182, 17.471], [-4.368, 8.737, 17.461], [-0.397, 0.286, 18.772], [-2.584, 6.846, 18.784], [-6.267, 6.954, 18.784], [0.291, 9.14, 18.776], [-2.473, 10.522, 18.784], [-0.29, 3.966, 18.777], [-3.968, 4.078, 18.773], [2.587, 6.259, 18.788], [-2.182, 2.182, 20.056], [-4.371, 8.736, 20.09], [-6.554, 4.368, 20.06], [-0.0, 6.552, 20.074], [-4.77, 2.477, 21.351], [1.783, 4.656, 21.364], [-1.894, 4.771, 21.359], [-4.084, 11.324, 21.36], [1.891, 8.333, 21.356], [-4.66, 6.153, 21.366], [0.405, 1.888, 21.36], [-1.786, 8.446, 21.364], [-6.553, 4.371, 22.681], [-0.007, 6.548, 22.687], [-2.181, 2.181, 22.657], [-4.373, 8.736, 22.679]]}, "structure_relaxed_in_r2scan": {"lattice_angstrom": [[4.37, 8.74, 0.0], [-8.74, 4.37, 0.0], [-2.19, 0.009, 41.449]], "species": ["Zr", "Zr", "Zr", "Zr", "Zr", "Zr", "Zr", "Zr", "Si", "Si", "Si", "Si", "Zr", "Zr", "Zr", "Zr", "Zr", "Zr", "Zr", "Zr", "Sb", "Sb", "Zr", "Sb", "Sb", "Sb", "Al", "Al", "Al", "Al", "Al", "Sb", "Sb", "Sb", "Sb", "Sb", "Al", "Al", "Al", "Al", "Al", "Sb", "Sb", "Sb", "Sb", "Sb", "Al", "Al", "Al", "Al", "Al", "Sb", "Sb", "Sb", "Sb", "Sb", "Al", "Al", "Al", "Al", "Al", "Sb", "Sb", "Sb", "Sb", "Sb", "Al", "Al", "Al", "Al", "Al", "Sb", "Sb", "Sb", "Sb", "Sb", "Al", "Al", "Al", "Al", "Al", "Sb", "Sb", "Sb", "Sb", "Sb", "Al", "Al", "Al", "Al", "Al", "Sb", "Sb", "Sb", "Sb", "Sb", "Al", "Al", "Al", "Al", "Al", "Sb", "Sb", "Sb", "Sb", "Sb", "Sb", "Zr", "Zr", "Zr", "Zr", "Zr", "Zr", "Zr", "Zr", "Si", "Si", "Si", "Si", "Zr", "Zr", "Zr", "Zr", "Zr", "Zr", "Zr", "Zr", "Si", "Si", "Si", "Si", "Zr", "Zr", "Zr", "Zr", "Zr", "Zr", "Zr", "Zr", "Si", "Si", "Si", "Si", "Zr", "Zr", "Zr", "Zr", "Zr", "Zr", "Zr", "Zr", "Si", "Si", "Si", "Si"], "cartesian_positions_angstrom": [[-1.744, 4.087, -17.466], [2.464, 9.148, -17.481], [-0.283, 10.506, -17.474], [-6.959, 4.638, -17.462], [1.92, 3.936, -17.46], [-3.968, 10.624, -17.466], [-4.077, 6.944, -17.45], [-0.406, 6.832, -17.456], [0.026, 2.172, -16.262], [-4.35, 4.359, -16.167], [2.179, 6.544, -16.161], [-2.187, 8.736, -16.047], [-2.515, 2.491, -15.02], [-1.912, 11.317, -14.969], [4.017, 8.392, -14.986], [0.387, 8.5, -14.964], [-4.771, 8.99, -14.961], [-2.439, 6.148, -14.953], [0.352, 4.684, -14.938], [-6.189, 6.142, -14.91], [0.016, 2.138, -13.126], [-4.181, 10.943, -12.784], [-2.168, 8.882, -12.765], [-0.193, 6.6, -12.767], [0.08, 10.735, -12.741], [-4.34, 6.812, -12.731], [-2.056, 4.119, -12.74], [2.186, 8.647, -12.679], [-6.551, 8.686, -12.664], [-6.499, 4.15, -12.569], [-2.244, 6.653, -10.9], [-6.603, 5.102, -10.074], [2.204, 4.966, -10.0], [2.2, 7.998, -10.015], [-2.205, 4.184, -10.021], [-2.166, 9.09, -9.852], [-4.29, 13.036, -8.603], [-4.52, 4.346, -8.603], [0.017, 4.366, -8.509], [0.048, 8.66, -8.469], [-4.381, 8.77, -8.433], [-4.352, 2.178, -6.984], [-4.373, 6.516, -6.97], [-4.357, 10.952, -6.906], [-0.015, 2.135, -6.996], [-0.016, 6.511, -6.906], [2.185, 6.555, -5.408], [-2.185, 2.185, -5.408], [-2.185, 6.555, -5.408], [-2.185, 10.925, -5.408], [-6.555, 6.555, -5.408], [2.185, 8.74, -3.863], [-2.185, 4.37, -3.863], [-2.185, 8.74, -3.863], [-6.555, 4.37, -3.863], [2.185, 4.37, -3.863], [-4.37, 8.74, -2.318], [0.0, 0.0, -2.318], [0.0, 4.37, -2.318], [0.0, 8.74, -2.318], [-4.37, 4.37, -2.318], [-4.37, 10.925, -0.772], [0.0, 2.185, -0.772], [0.0, 6.555, -0.772], [-4.37, 2.185, -0.772], [-4.37, 6.555, -0.772], [-2.185, 6.555, 0.772], [-2.185, 10.925, 0.772], [-6.555, 6.555, 0.772], [2.185, 6.555, 0.772], [-2.185, 2.185, 0.772], [-2.185, 8.74, 2.318], [-6.555, 4.37, 2.318], [2.185, 4.37, 2.318], [2.185, 8.74, 2.318], [-2.185, 4.37, 2.318], [0.0, 4.37, 3.863], [0.0, 8.74, 3.863], [-4.37, 4.37, 3.863], [-4.37, 8.74, 3.863], [-4.37, 13.11, 3.863], [0.0, 6.555, 5.408], [-4.37, 2.185, 5.408], [-4.37, 6.555, 5.408], [-4.37, 10.925, 5.408], [0.0, 2.185, 5.408], [-6.557, 6.607, 6.929], [2.193, 6.623, 6.954], [-2.185, 2.184, 6.953], [-2.193, 6.485, 6.954], [-2.183, 10.872, 6.929], [-6.554, 4.369, 8.366], [-6.553, 8.811, 8.481], [-2.185, 8.668, 8.481], [2.158, 8.79, 8.56], [-2.154, 4.319, 8.56], [0.066, 0.089, 9.959], [-4.433, 4.281, 9.958], [-4.368, 8.74, 10.011], [-0.049, 8.631, 10.098], [0.052, 4.477, 10.099], [0.878, 2.247, 11.413], [-0.872, 10.862, 11.413], [-4.385, 6.438, 11.482], [-4.351, 11.042, 11.482], [0.003, 6.555, 11.881], [-2.187, 2.185, 12.102], [-0.375, 0.273, 13.61], [-3.991, 4.098, 13.612], [0.311, 9.11, 13.629], [-0.31, 3.999, 13.627], [-2.55, 6.909, 13.687], [2.554, 6.2, 13.687], [-6.239, 6.913, 13.778], [-2.499, 10.565, 13.778], [-6.554, 4.369, 14.864], [-2.184, 2.182, 14.884], [-4.368, 8.74, 14.901], [0.002, 6.554, 14.986], [1.908, 8.342, 16.125], [-1.903, 4.765, 16.122], [-4.749, 2.485, 16.151], [0.383, 1.883, 16.151], [1.77, 4.66, 16.171], [-1.766, 8.45, 16.174], [-4.65, 6.141, 16.182], [-4.086, 11.339, 16.182], [-6.553, 4.369, 17.476], [0.002, 6.554, 17.477], [-2.182, 2.183, 17.49], [-4.369, 8.74, 17.475], [-0.397, 0.286, 18.806], [-2.59, 6.84, 18.806], [-6.275, 6.964, 18.814], [0.285, 9.145, 18.804], [-2.462, 10.515, 18.814], [-0.281, 3.963, 18.801], [-3.967, 4.08, 18.807], [2.59, 6.267, 18.806], [-2.18, 2.183, 20.071], [-4.371, 8.739, 20.09], [-6.553, 4.37, 20.077], [-0.001, 6.553, 20.093], [-4.776, 2.47, 21.34], [1.782, 4.66, 21.355], [-1.894, 4.777, 21.342], [-4.077, 11.324, 21.349], [1.9, 8.326, 21.341], [-4.66, 6.153, 21.346], [0.411, 1.896, 21.343], [-1.785, 8.447, 21.355], [-6.548, 4.37, 22.693], [-0.007, 6.549, 22.694], [-2.176, 2.183, 22.652], [-4.374, 8.737, 22.676]]}}, {"contact_face": "(110)", "contact_strains_percent": [-2.3, -5.5], "area_angstrom2": 114.6, "formula": "Al49Sb55Si30Zr66", "electron_barrier_eV": 1.05, "hole_barrier_eV": 0.52, "interface_energy_J_per_m2": 0.64, "rough_electron_barriers_at_the_semiconductors_upper_and_lower_faces_from_the_field_in_its_middle_eV": [1.16, 0.94], "k_mesh": [4, 2, 1], "largest_force_eV_per_angstrom": 0.029, "relaxation_settled": true, "thickest_mixed_layer_angstrom": 0.6, "contact_atoms": 96, "contact_atoms_over_3.6_angstrom_from_the_semiconductors": 59, "structure_from_the_learned_potential": {"lattice_angstrom": [[-8.74, 0.0, 0.0], [-4.37, -13.11, 0.0], [2.548, -0.481, 41.994]], "species": ["Si", "Si", "Si", "Si", "Si", "Si", "Si", "Si", "Si", "Si", "Zr", "Zr", "Zr", "Zr", "Zr", "Al", "Zr", "Zr", "Zr", "Zr", "Zr", "Zr", "Zr", "Sb", "Zr", "Sb", "Sb", "Sb", "Sb", "Sb", "Al", "Al", "Al", "Al", "Al", "Al", "Sb", "Sb", "Sb", "Sb", "Sb", "Sb", "Al", "Al", "Al", "Al", "Al", "Al", "Sb", "Sb", "Sb", "Sb", "Sb", "Sb", "Al", "Al", "Al", "Al", "Al", "Al", "Sb", "Sb", "Sb", "Sb", "Sb", "Sb", "Al", "Al", "Al", "Al", "Al", "Al", "Sb", "Sb", "Sb", "Sb", "Sb", "Sb", "Al", "Al", "Al", "Al", "Al", "Al", "Sb", "Sb", "Sb", "Sb", "Sb", "Sb", "Al", "Al", "Al", "Al", "Al", "Al", "Sb", "Sb", "Sb", "Sb", "Sb", "Sb", "Al", "Al", "Al", "Al", "Al", "Al", "Sb", "Sb", "Sb", "Sb", "Sb", "Sb", "Al", "Al", "Al", "Al", "Al", "Al", "Sb", "Sb", "Sb", "Sb", "Sb", "Zr", "Zr", "Zr", "Zr", "Zr", "Zr", "Zr", "Zr", "Sb", "Sb", "Zr", "Zr", "Zr", "Zr", "Zr", "Si", "Si", "Si", "Si", "Si", "Si", "Si", "Si", "Si", "Si", "Zr", "Zr", "Zr", "Zr", "Zr", "Zr", "Zr", "Zr", "Zr", "Zr", "Zr", "Zr", "Zr", "Zr", "Zr", "Zr", "Zr", "Zr", "Zr", "Zr", "Si", "Si", "Si", "Si", "Si", "Si", "Si", "Si", "Si", "Si", "Zr", "Zr", "Zr", "Zr", "Zr", "Zr", "Zr", "Zr", "Zr", "Zr", "Zr", "Zr", "Zr", "Zr", "Zr", "Zr", "Zr", "Zr", "Zr", "Zr"], "cartesian_positions_angstrom": [[-6.732, -4.29, -17.015], [-6.804, -9.476, -16.996], [-4.563, -10.841, -16.97], [-8.996, -2.902, -16.976], [-2.404, -1.62, -16.819], [-2.403, -6.888, -16.799], [-11.136, -12.123, -16.796], [-4.588, -5.582, -16.815], [-8.956, -8.194, -16.786], [-4.574, -0.314, -16.773], [-4.627, -2.932, -15.974], [-8.918, -5.525, -15.977], [-8.915, -10.818, -15.915], [-4.625, -8.24, -15.892], [-0.224, -0.309, -15.824], [-7.431, -2.896, -15.019], [-1.604, -3.024, -14.582], [-3.084, -5.436, -14.548], [-11.966, -10.818, -14.512], [-6.144, -5.492, -14.534], [-7.425, -8.225, -14.513], [-6.063, -0.409, -14.482], [-10.443, -8.288, -14.477], [-6.119, -10.89, -14.466], [-3.094, -0.328, -14.453], [-4.348, -2.841, -13.102], [-8.989, -5.902, -13.114], [-9.335, -10.942, -13.049], [-4.457, -7.572, -13.036], [-8.604, -1.239, -12.988], [-5.519, -10.924, -11.668], [-6.658, -6.591, -11.635], [-2.093, -2.206, -11.597], [-2.338, -6.595, -11.522], [-6.46, -2.094, -11.491], [-11.496, -10.938, -11.419], [-6.486, -13.043, -10.178], [-6.58, -8.833, -10.162], [-6.603, -4.383, -10.086], [-2.234, -4.369, -10.015], [-10.952, -8.746, -9.97], [-10.871, -13.072, -9.912], [-8.718, -8.804, -8.528], [-4.438, -8.688, -8.499], [-8.632, -13.041, -8.514], [-8.749, -0.048, -8.477], [-8.768, -4.416, -8.492], [-4.424, -4.331, -8.49], [-8.726, -6.606, -6.978], [-8.747, -2.228, -6.949], [-4.384, -6.518, -6.95], [-4.359, -2.138, -6.977], [-8.726, -10.92, -6.93], [-4.383, -10.918, -6.982], [-6.555, -10.925, -5.408], [-6.555, -6.555, -5.408], [-10.925, -10.925, -5.408], [-2.185, -6.555, -5.408], [-2.185, -2.185, -5.408], [-6.555, -2.185, -5.408], [-6.555, -8.74, -3.863], [-6.555, -4.37, -3.863], [-10.925, -8.74, -3.863], [-2.185, -4.37, -3.863], [-6.555, -13.11, -3.863], [-10.925, -13.11, -3.863], [0.0, 0.0, -2.318], [-4.37, -8.74, -2.318], [-4.37, 0.0, -2.318], [-8.74, -8.74, -2.318], [-8.74, -4.37, -2.318], [-4.37, -4.37, -2.318], [-4.37, -10.925, -0.772], [-4.37, -6.555, -0.772], [-8.74, -10.925, -0.772], [-8.74, -6.555, -0.772], [-8.74, -2.185, -0.772], [-4.37, -2.185, -0.772], [-6.555, -2.185, 0.772], [-10.925, -10.925, 0.772], [-2.185, -2.185, 0.772], [-6.555, -10.925, 0.772], [-6.555, -6.555, 0.772], [-10.925, -6.555, 0.772], [-10.925, -13.11, 2.318], [-10.925, -8.74, 2.318], [-6.555, -13.11, 2.318], [-6.555, -8.74, 2.318], [-6.555, -4.37, 2.318], [-2.185, -4.37, 2.318], [-4.37, -4.37, 3.863], [-4.37, 0.0, 3.863], [-8.74, -4.37, 3.863], [0.0, 0.0, 3.863], [-4.37, -8.74, 3.863], [-8.74, -8.74, 3.863], [-4.37, -2.185, 5.408], [-8.74, -10.925, 5.408], [-8.74, -2.185, 5.408], [-4.37, -10.925, 5.408], [-4.37, -6.555, 5.408], [-8.74, -6.555, 5.408], [-2.208, -6.639, 7.035], [-2.23, -2.198, 6.916], [-6.551, -6.586, 6.925], [-6.505, -2.174, 6.887], [-10.919, -10.861, 6.978], [-6.571, -10.886, 6.993], [-6.473, -4.358, 8.383], [-6.475, -0.007, 8.413], [-2.164, -0.041, 8.477], [-2.202, -4.354, 8.493], [-6.652, -8.675, 8.55], [-11.037, -8.796, 8.712], [-8.659, -3.537, 9.653], [-8.657, -0.928, 9.673], [-8.705, -13.054, 10.032], [-4.392, -4.396, 10.05], [-4.614, -9.152, 10.261], [-8.797, -8.381, 10.248], [-8.155, -10.699, 11.495], [-4.282, -6.758, 11.52], [-4.09, -12.394, 11.68], [-4.7, -2.134, 11.634], [-8.494, -5.196, 11.691], [-7.061, -7.495, 12.932], [-10.103, -7.345, 13.005], [-5.799, -4.688, 13.068], [-2.743, -4.677, 13.053], [-7.287, -2.015, 13.118], [-10.105, -12.564, 13.119], [-5.585, -10.137, 13.092], [-6.986, -12.758, 13.158], [-1.385, -2.267, 13.404], [-11.412, -9.833, 13.331], [-8.606, -10.01, 14.414], [-4.224, -7.362, 14.45], [-4.206, -2.103, 14.53], [-8.616, -4.699, 14.548], [-4.205, -12.601, 14.632], [-8.585, -7.37, 15.3], [-4.235, -4.74, 15.35], [-8.577, -12.605, 15.398], [-2.05, -6.053, 15.36], [-6.417, -8.69, 15.354], [-6.404, -3.404, 15.414], [-4.263, -9.956, 15.587], [-10.706, -11.32, 15.606], [-8.539, -2.118, 15.644], [-2.072, -0.768, 15.66], [-6.41, -6.059, 16.306], [-10.762, -8.646, 16.362], [-6.373, -0.804, 16.398], [-6.426, -11.278, 16.371], [-2.054, -3.453, 16.398], [-7.894, -8.703, 17.829], [-12.262, -11.327, 17.888], [-7.882, -3.512, 17.899], [-3.563, -0.845, 17.926], [-3.527, -6.086, 17.831], [-9.289, -6.022, 17.823], [-4.936, -8.588, 17.874], [-0.534, -0.748, 17.92], [-9.242, -11.239, 17.909], [-4.917, -3.389, 17.855], [-10.774, -8.668, 19.357], [-6.41, -11.28, 19.375], [-2.038, -3.43, 19.372], [-6.4, -0.805, 19.387], [-6.409, -6.047, 19.341], [-2.031, -6.056, 20.258], [-6.416, -8.658, 20.274], [-2.036, -0.801, 20.301], [-10.769, -11.287, 20.29], [-6.401, -3.431, 20.282], [-8.589, -7.358, 20.29], [-4.222, -9.971, 20.3], [-8.592, -2.122, 20.307], [-8.582, -12.596, 20.328], [-4.221, -4.744, 20.289], [-8.59, -4.743, 21.22], [-4.222, -7.357, 21.209], [-4.222, -12.596, 21.215], [-8.59, -9.974, 21.232], [-4.218, -2.119, 21.22], [-10.079, -7.405, 22.721], [-5.748, -10.013, 22.693], [-1.342, -2.15, 22.733], [-10.064, -12.665, 22.704], [-5.721, -4.791, 22.682], [-2.7, -4.699, 22.674], [-7.11, -7.318, 22.727], [-7.097, -12.558, 22.743], [-11.462, -9.924, 22.702], [-7.112, -2.042, 22.691], [-4.224, -7.369, 24.21], [-8.591, -9.982, 24.258], [-4.218, -2.085, 24.211], [-4.228, -12.623, 24.192], [-8.605, -4.742, 24.22]]}, "structure_relaxed_in_r2scan": {"lattice_angstrom": [[-8.74, 0.0, 0.0], [-4.37, -13.11, 0.0], [2.6, -0.502, 42.041]], "species": ["Si", "Si", "Si", "Si", "Si", "Si", "Si", "Si", "Si", "Si", "Zr", "Zr", "Zr", "Zr", "Zr", "Al", "Zr", "Zr", "Zr", "Zr", "Zr", "Zr", "Zr", "Sb", "Zr", "Sb", "Sb", "Sb", "Sb", "Sb", "Al", "Al", "Al", "Al", "Al", "Al", "Sb", "Sb", "Sb", "Sb", "Sb", "Sb", "Al", "Al", "Al", "Al", "Al", "Al", "Sb", "Sb", "Sb", "Sb", "Sb", "Sb", "Al", "Al", "Al", "Al", "Al", "Al", "Sb", "Sb", "Sb", "Sb", "Sb", "Sb", "Al", "Al", "Al", "Al", "Al", "Al", "Sb", "Sb", "Sb", "Sb", "Sb", "Sb", "Al", "Al", "Al", "Al", "Al", "Al", "Sb", "Sb", "Sb", "Sb", "Sb", "Sb", "Al", "Al", "Al", "Al", "Al", "Al", "Sb", "Sb", "Sb", "Sb", "Sb", "Sb", "Al", "Al", "Al", "Al", "Al", "Al", "Sb", "Sb", "Sb", "Sb", "Sb", "Sb", "Al", "Al", "Al", "Al", "Al", "Al", "Sb", "Sb", "Sb", "Sb", "Sb", "Zr", "Zr", "Zr", "Zr", "Zr", "Zr", "Zr", "Zr", "Sb", "Sb", "Zr", "Zr", "Zr", "Zr", "Zr", "Si", "Si", "Si", "Si", "Si", "Si", "Si", "Si", "Si", "Si", "Zr", "Zr", "Zr", "Zr", "Zr", "Zr", "Zr", "Zr", "Zr", "Zr", "Zr", "Zr", "Zr", "Zr", "Zr", "Zr", "Zr", "Zr", "Zr", "Zr", "Si", "Si", "Si", "Si", "Si", "Si", "Si", "Si", "Si", "Si", "Zr", "Zr", "Zr", "Zr", "Zr", "Zr", "Zr", "Zr", "Zr", "Zr", "Zr", "Zr", "Zr", "Zr", "Zr", "Zr", "Zr", "Zr", "Zr", "Zr"], "cartesian_positions_angstrom": [[-6.741, -4.284, -17.062], [-6.797, -9.489, -17.052], [-4.581, -10.834, -17.022], [-8.998, -2.901, -17.01], [-2.395, -1.605, -16.899], [-2.411, -6.888, -16.892], [-11.135, -12.121, -16.894], [-4.593, -5.573, -16.886], [-8.954, -8.198, -16.894], [-4.573, -0.308, -16.864], [-4.604, -2.936, -16.017], [-8.932, -5.53, -16.039], [-8.912, -10.809, -15.942], [-4.626, -8.229, -15.939], [-0.246, -0.256, -15.857], [-7.418, -2.859, -15.081], [-1.629, -2.991, -14.625], [-3.074, -5.448, -14.618], [-11.904, -10.769, -14.628], [-6.152, -5.521, -14.586], [-7.428, -8.214, -14.593], [-6.042, -0.354, -14.54], [-10.427, -8.291, -14.579], [-6.113, -10.916, -14.359], [-3.116, -0.355, -14.518], [-4.336, -2.842, -13.157], [-8.986, -5.915, -13.174], [-9.384, -10.934, -13.035], [-4.432, -7.571, -13.064], [-8.556, -1.254, -13.025], [-5.56, -10.945, -11.654], [-6.656, -6.576, -11.673], [-2.051, -2.236, -11.631], [-2.31, -6.603, -11.56], [-6.426, -2.086, -11.509], [-11.598, -10.942, -11.432], [-6.48, -13.089, -10.163], [-6.576, -8.813, -10.173], [-6.592, -4.372, -10.096], [-2.214, -4.389, -10.022], [-10.952, -8.755, -9.983], [-10.876, -13.066, -9.921], [-8.716, -8.798, -8.531], [-4.434, -8.674, -8.506], [-8.635, -13.052, -8.511], [-8.747, -0.063, -8.472], [-8.757, -4.422, -8.488], [-4.412, -4.33, -8.494], [-8.726, -6.609, -6.969], [-8.746, -2.235, -6.939], [-4.386, -6.516, -6.946], [-4.362, -2.142, -6.97], [-8.723, -10.921, -6.933], [-4.386, -10.917, -6.986], [-6.555, -10.925, -5.408], [-6.555, -6.555, -5.408], [-10.925, -10.925, -5.408], [-2.185, -6.555, -5.408], [-2.185, -2.185, -5.408], [-6.555, -2.185, -5.408], [-6.555, -8.74, -3.863], [-6.555, -4.37, -3.863], [-10.925, -8.74, -3.863], [-2.185, -4.37, -3.863], [-6.555, -13.11, -3.863], [-10.925, -13.11, -3.863], [0.0, 0.0, -2.318], [-4.37, -8.74, -2.318], [-4.37, 0.0, -2.318], [-8.74, -8.74, -2.318], [-8.74, -4.37, -2.318], [-4.37, -4.37, -2.318], [-4.37, -10.925, -0.772], [-4.37, -6.555, -0.772], [-8.74, -10.925, -0.772], [-8.74, -6.555, -0.772], [-8.74, -2.185, -0.772], [-4.37, -2.185, -0.772], [-6.555, -2.185, 0.772], [-10.925, -10.925, 0.772], [-2.185, -2.185, 0.772], [-6.555, -10.925, 0.772], [-6.555, -6.555, 0.772], [-10.925, -6.555, 0.772], [-10.925, -13.11, 2.318], [-10.925, -8.74, 2.318], [-6.555, -13.11, 2.318], [-6.555, -8.74, 2.318], [-6.555, -4.37, 2.318], [-2.185, -4.37, 2.318], [-4.37, -4.37, 3.863], [-4.37, 0.0, 3.863], [-8.74, -4.37, 3.863], [0.0, 0.0, 3.863], [-4.37, -8.74, 3.863], [-8.74, -8.74, 3.863], [-4.37, -2.185, 5.408], [-8.74, -10.925, 5.408], [-8.74, -2.185, 5.408], [-4.37, -10.925, 5.408], [-4.37, -6.555, 5.408], [-8.74, -6.555, 5.408], [-2.21, -6.641, 7.034], [-2.231, -2.196, 6.922], [-6.55, -6.586, 6.934], [-6.5, -2.151, 6.895], [-10.924, -10.861, 6.977], [-6.573, -10.865, 6.99], [-6.492, -4.346, 8.375], [-6.495, 0.014, 8.436], [-2.181, -0.022, 8.472], [-2.236, -4.359, 8.499], [-6.678, -8.672, 8.576], [-11.07, -8.8, 8.713], [-8.695, -3.542, 9.649], [-8.696, -0.929, 9.696], [-8.707, -13.018, 10.066], [-4.426, -4.334, 10.082], [-4.635, -9.15, 10.322], [-8.843, -8.448, 10.28], [-8.024, -10.684, 11.57], [-4.188, -6.714, 11.504], [-4.027, -12.458, 11.761], [-4.726, -2.077, 11.683], [-8.336, -5.097, 11.748], [-7.052, -7.531, 12.948], [-9.96, -7.193, 13.03], [-5.699, -4.693, 13.154], [-2.697, -4.762, 13.141], [-7.239, -2.053, 13.187], [-10.091, -12.503, 13.114], [-5.483, -10.164, 13.117], [-6.906, -12.814, 13.18], [-1.342, -2.33, 13.481], [-11.315, -9.689, 13.31], [-8.528, -10.017, 14.477], [-4.172, -7.348, 14.477], [-4.163, -2.12, 14.571], [-8.548, -4.718, 14.637], [-4.175, -12.652, 14.69], [-8.528, -7.378, 15.381], [-4.175, -4.747, 15.453], [-8.529, -12.616, 15.433], [-1.987, -6.073, 15.473], [-6.342, -8.703, 15.408], [-6.35, -3.413, 15.511], [-4.189, -9.972, 15.605], [-10.673, -11.321, 15.608], [-8.482, -2.138, 15.7], [-2.03, -0.79, 15.708], [-6.351, -6.07, 16.345], [-10.71, -8.665, 16.382], [-6.325, -0.802, 16.418], [-6.363, -11.293, 16.389], [-1.99, -3.468, 16.44], [-7.845, -8.726, 17.864], [-12.215, -11.352, 17.908], [-7.84, -3.522, 17.945], [-3.511, -0.862, 17.96], [-3.48, -6.106, 17.89], [-9.229, -6.036, 17.876], [-4.87, -8.602, 17.902], [-0.477, -0.748, 17.95], [-9.198, -11.254, 17.922], [-4.85, -3.394, 17.91], [-10.72, -8.685, 19.378], [-6.354, -11.295, 19.394], [-1.984, -3.442, 19.407], [-6.348, -0.814, 19.41], [-6.356, -6.058, 19.373], [-1.978, -6.072, 20.287], [-6.364, -8.668, 20.284], [-1.987, -0.813, 20.322], [-10.714, -11.299, 20.295], [-6.35, -3.442, 20.304], [-8.538, -7.373, 20.306], [-4.173, -9.978, 20.306], [-8.538, -2.129, 20.33], [-8.53, -12.608, 20.333], [-4.169, -4.756, 20.313], [-8.54, -4.752, 21.23], [-4.171, -7.369, 21.224], [-4.169, -12.601, 21.215], [-8.532, -9.989, 21.234], [-4.167, -2.132, 21.233], [-10.04, -7.438, 22.721], [-5.688, -10.029, 22.684], [-1.298, -2.177, 22.728], [-10.021, -12.669, 22.695], [-5.676, -4.805, 22.695], [-2.649, -4.711, 22.688], [-7.047, -7.316, 22.72], [-7.039, -12.567, 22.726], [-11.409, -9.936, 22.681], [-7.056, -2.064, 22.697], [-4.174, -7.385, 24.222], [-8.543, -9.997, 24.253], [-4.17, -2.1, 24.224], [-4.177, -12.638, 24.169], [-8.547, -4.757, 24.235]]}}], "notes_on_the_results": {"notes": ["in cells 2 and 3 the two interfaces together are rich in the semiconductor's anions, as the search could choose among a face's endings and add atoms; a real contact with fewer to draw on could have another barrier", "the search could add or remove atoms at the chemical potentials given, as if from a reservoir, and the interface energy includes what that gained; had the two crystals been their only source, with pure elements left over, the same cells would give 1.06 J/m², or less if those elements reacted in turn"]}, "run_times": ["structure search with the learned potential PET-MAD, 5 runs (63 to 200 atoms): 423 to 1,665 s each on 16 vCPUs (AMD EPYC, Intel Xeon).", "r²SCAN relaxation in our DFT code, 2 runs (155 to 185 atoms): 164 to 292 s each on 16 vCPUs (AMD EPYC).", "r²SCAN single point in our DFT code (185 atoms): 402 s on 60 vCPUs (Intel Xeon).", "r²SCAN single point in our DFT code, 2 runs (155 to 200 atoms): 172 to 336 s each on 60 vCPUs (Intel Xeon).", "r²SCAN relaxation in our DFT code (200 atoms): 1,008 s on 60 vCPUs (Intel Xeon)."]}